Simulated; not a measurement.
{"title": "On ScF₃(100) at its sixfold site, one Sc atom takes 3 NMe₂ in exchange for the surface's halide", "sort": "ligand exchange", "process": "A model of a step in thermal atomic layer etching. Materials and reagents are varied systematically, so this pair needn't be a known or workable etch.", "surface": "ScF₃(100) at its sixfold site. The reacting atom is one of the top Sc atoms, chosen for its bonds to F. It starts with 6 F as neighbours, of which 1 F is terminal.", "notation": "Each energy is that of its equation's right side less the left, so it's negative where energy is released. What isn't in square brackets is a gas. NMe₂ is dimethylamide.", "series": [{"series": "On fluorides and fluorinated surfaces, a metal atom takes 3 NMe₂ in exchange for the surface's halide", "what_changes": "the surface", "here": "ScF₃(100) at its sixfold site"}, {"series": "On ScF₃(100) at its sixfold site, one Sc atom takes 3 of an anionic ligand in exchange for the surface's halide", "what_changes": "the ligand", "here": "NMe₂"}, {"series": "On ScF₃(100) at its sixfold site, one Sc atom takes one NMe₂ after another", "what_changes": "their number", "here": 3}, {"series": "On fluorides and fluorinated surfaces, a metal atom takes as many NMe₂ as its valence", "what_changes": "the surface", "here": "ScF₃(100) at its sixfold site"}], "method": {"slab": "The slab was cut from the crystal, at r²SCAN+rVV10's lattice, as a stoichiometric and nonpolar one whose ending the learned potential PET-MAD chose. Both its sides were relaxed in r²SCAN+rVV10 before its lowest atoms were held. For this record DFT relaxed all but the 35 held atoms of the slab's 120 (Sc₃₀F₉₀), in a periodic cell of 12.72 by 12.72 Å at 90° (1.62 nm²) that is 32.5 Å high.", "dft": "Plane-wave PAW DFT in our DFT code, with a cutoff of 570 eV (around which the plane waves fade out), the Γ point alone, Gaussian smearing of 0.02 eV and a dipole correction. Each gas is one molecule in a box, at the same cutoff. Structures were converged on r²SCAN+rVV10's own forces, to 0.03 eV/Å unless a doubt says otherwise, by our optimiser, in which a learned potential only chooses the next point. Each energy is then a single point with a search for lower electronic states, magnetic ones included. The values in HSE06-D3(BJ), rev-vdW-DF2, RPBE and ωB97M-V are such single points on r²SCAN+rVV10's structures, and not those methods' own minima or saddles. RPBE has no dispersion term, so can put a state that dispersion binds, as it does a large adsorbed molecule, far too high.", "search": "Each changed surface was searched with the potential PET-MAD-S 1.6, learned from r²SCAN without spin, with D3(BJ) added, in 432 to 672 relaxations from random starts, short hot dynamics, ligands placed anew and hops of anions. Only forms in which every ligand is whole and bonded to the reacting atom, and no other metal atom has moved by over 1.6 Å, were counted. Those counts include a deeper search, from new starts and with more moves of anions, for the surface with 2 NMe₂ on its Sc atom and 2 F fewer, the surface with 3 NMe₂ on its Sc atom and 3 F fewer and the surface without its Sc atom and 3 F. The vacancy was also searched without the limit on moves, which gained 0.1 eV at most. More starts were then made from these states' forms and their relatives' (with other ligands, or more or fewer, on this slab or a like one), and most were first relaxed and ranked with a second learned potential. Such a start led DFT to the given form of [the surface with 3 NMe₂ on its Sc atom and 3 F fewer]. This record's counts and times leave out that ranking, and the starts that weren't kept. Molecules' shapes and spins were searched with the learned potential OrbMol-v2. DFT relaxed the lowest one or few of each, and its own lowest is given. A lower form may exist.", "crystal": "The bulk crystal is ScF₃ in the space group Pm-3m, relaxed in r²SCAN+rVV10, with a 5×5×5 mesh of k-points."}, "known_errors": ["This sort missed our check against the temperatures at which chlorosilanes and TiCl₄ begin to etch fluoride powders, which tests only an order. Over 17 cases, the energy of an atom's whole removal from one flat face in r²SCAN+rVV10 put 28 of 38 like pairs (74%) in the measured order, where the mark was 75% and chance gives 50%. Those cases rest on seven slabs, and no other ligand or sort of surface was tested.", "A search with twice the effort and another seed led DFT to a form of one of the changed surfaces over 0.1 eV lower in 11 of 46 repeated cases (by up to 1.33 eV). Those repeats were made without any deeper search. On halides, slabs with 1.5 to 2.1 times the atoms changed 12 cases' energies by 0.076 eV on average (2.1% of their mean size), and by at most 0.22. VASP, on the same structures and where it found the same total moments, changed 26 cases' energies by 0.035 eV on average (1.3% of their mean size), and by at most 0.18. A finer k-mesh changed 24 cases' energies by 0.007 eV on average (0.2% of their mean size), and by at most 0.08.", "With two or more ligands on the atom, one search alone can miss a far lower form. ", "Molecules and crystals passed our check of the changes between like cases, against measured or tabulated enthalpies, which include the vibrations that these energies lack. r²SCAN+rVV10's mean errors, with their shares of the enthalpies' mean size, were 0.17 eV (5%) for 19 sublimations of halides, 0.10 eV (9%) for 13 gaseous dimers and adducts, 0.31 eV (33%) for 9 gas reactions that each exchange two to four F for Cl (half of it from InF₃ alone) and 0.33 eV (35%) for 4 reactions that form gaseous acetylacetonates. In the first two groups its values mostly lie above the enthalpies. On r²SCAN+rVV10's structures the four shares were 4, 8, 50 and 52% in HSE06-D3(BJ); 11, 10, 39 and 46% in rev-vdW-DF2; 43, 42, 41 and 53% in RPBE; 4, 5, 35 and 24% in ωB97M-V.", "Energies are electronic ones, extrapolated to no smearing, with no zero-point, thermal or entropy terms and no spin–orbit coupling. They hold for this slab and coverage, and the slab's size wasn't varied for this case.", "These are differences between minima. No barrier was calculated, nor any decomposition of the ligands, and each gas is the one written molecule, though some would condense or form larger ones."], "doubts": ["Some of these results are doubtful; see the notes after them."], "values": [{"quantity": "energy to take up the last ligand from its acid", "definition": "[the surface with 2 NMe₂ on its Sc atom and 2 F fewer] + HNMe₂ → [the surface with 3 NMe₂ on its Sc atom and 3 F fewer] + HF", "eV": {"r²SCAN+rVV10": 2.05, "HSE06-D3(BJ)": 2.04, "rev-vdW-DF2": 1.92, "RPBE": 2.44, "ωB97M-V": 2.22}, "agreement": "The 4 methods with dispersion agree on the sign, and span 0.30 eV, or 15% of r²SCAN+rVV10's value. RPBE, without dispersion, has the same sign as r²SCAN+rVV10."}, {"quantity": "energy for the atom to leave with its ligands", "definition": "[the surface with 3 NMe₂ on its Sc atom and 3 F fewer] → [the surface without its Sc atom and 3 F] + Sc(NMe₂)₃", "eV": {"r²SCAN+rVV10": 4.17, "HSE06-D3(BJ)": 4.5, "rev-vdW-DF2": 3.85, "RPBE": 2.26, "ωB97M-V": 4.11}, "agreement": "The 4 methods with dispersion agree on the sign, and span 0.65 eV, or 16% of r²SCAN+rVV10's value. RPBE, without dispersion, has the same sign as r²SCAN+rVV10."}, {"quantity": "energy for the atom to leave as its plain halide", "definition": "[the starting surface] → [the surface without its Sc atom and 3 F] + ScF₃", "eV": {"r²SCAN+rVV10": 4.58, "HSE06-D3(BJ)": 5.08, "rev-vdW-DF2": 4.35, "RPBE": 4.2, "ωB97M-V": 4.59}, "agreement": "The 4 methods with dispersion agree on the sign, and span 0.73 eV, or 16% of r²SCAN+rVV10's value. RPBE, without dispersion, has the same sign as r²SCAN+rVV10."}, {"quantity": "energy of the whole removal from this site", "definition": "[the starting surface] + 3 HNMe₂ → [the surface without its Sc atom and 3 F] + Sc(NMe₂)₃ + 3 HF", "eV": {"r²SCAN+rVV10": 8.67, "HSE06-D3(BJ)": 8.99, "rev-vdW-DF2": 8.29, "RPBE": 8.47, "ωB97M-V": 8.72}, "agreement": "The 4 methods with dispersion agree on the sign, and span 0.70 eV, or 8% of r²SCAN+rVV10's value. RPBE, without dispersion, has the same sign as r²SCAN+rVV10."}, {"quantity": "energy of the whole removal from the bulk crystal", "definition": "[one Sc atom's share of the bulk crystal] + 3 HNMe₂ → Sc(NMe₂)₃ + 3 HF", "eV": {"r²SCAN+rVV10": 7.86, "HSE06-D3(BJ)": 7.62, "rev-vdW-DF2": 7.22, "RPBE": 6.75, "ωB97M-V": 7.92}, "agreement": "The 4 methods with dispersion agree on the sign, and span 0.70 eV, or 9% of r²SCAN+rVV10's value. RPBE, without dispersion, has the same sign as r²SCAN+rVV10."}, {"quantity": "energy to take up the last ligand from another reagent", "definition": "[the surface with 2 NMe₂ on its Sc atom and 2 F fewer] + Ga(NMe₂)₃ → [the surface with 3 NMe₂ on its Sc atom and 3 F fewer] + GaF(NMe₂)₂", "eV": {"r²SCAN+rVV10": 1.31, "HSE06-D3(BJ)": 1.35, "rev-vdW-DF2": 1.23, "RPBE": 1.53, "ωB97M-V": 1.52}, "agreement": "The 4 methods with dispersion agree on the sign, and span 0.29 eV, or 22% of r²SCAN+rVV10's value. RPBE, without dispersion, has the same sign as r²SCAN+rVV10."}, {"quantity": "energy of the whole removal from this site by that reagent", "definition": "[the starting surface] + 3 Ga(NMe₂)₃ → [the surface without its Sc atom and 3 F] + Sc(NMe₂)₃ + 3 GaF(NMe₂)₂", "eV": {"r²SCAN+rVV10": 6.47, "HSE06-D3(BJ)": 6.95, "rev-vdW-DF2": 6.22, "RPBE": 5.74, "ωB97M-V": 6.63}, "agreement": "The 4 methods with dispersion agree on the sign, and span 0.73 eV, or 11% of r²SCAN+rVV10's value. RPBE, without dispersion, has the same sign as r²SCAN+rVV10."}], "notes": ["In the search for the surface with 2 NMe₂ on its Sc atom and 2 F fewer, the learned potential met a form 0.25 eV below its own lowest, in which a ligand broke up or bonded to another atom than a metal's, and which DFT didn't calculate. That form was passed over, so the state may be metastable.", "In the search for the surface with 3 NMe₂ on its Sc atom and 3 F fewer, the learned potential met a form 0.75 eV below the given one, in which a ligand broke up or bonded to another atom than a metal's, and which DFT didn't calculate. That form was passed over, so the state may be metastable.", "With 3 NMe₂, the Sc atom has moved 3.1 Å from its site, and is already partly removed."], "states": {"about": "All of these are r²SCAN+rVV10's, unless a key names another method. An atom's number is its place in the cell, and a bonded neighbour is any atom within about 1.3 times the sum of the covalent radii. A slab's gap and edges are those of the whole thin slab at its k-points, surface states and underside included, so they aren't the material's own. Where a molecule has no bound empty level, its LUMO is a state of its box. The dipole is the whole cell's, and is positive where its positive end is on top. Numbers differ from state to state. Positions are those of the reacting atom, its ligands and their bonded neighbours, or of the atoms around a vacancy, with the vacuum along +z.", "each": [{"state": "the starting surface", "formula": "Sc₃₀F₉₀", "bonded_neighbours_Å": {"Sc30": "F115 1.83, F93 2.07, F106 2.07, F110 2.07, F92 2.07, F90 2.15"}, "bonds_that_tie_it_to_the_surface_Å": {"Sc30": [2.07, 2.07, 2.07, 2.07, 2.15]}, "bader_charges_e": {"Sc30": 2.25}, "gap_eV": {"r²SCAN+rVV10": 5.96, "HSE06-D3(BJ)": 7.66}, "band_edges_from_the_vacuum_eV": {"r²SCAN+rVV10": {"highest_filled": -10.08, "lowest_empty": -4.12}, "HSE06-D3(BJ)": {"highest_filled": -11.18, "lowest_empty": -3.52}}, "dipole_e_Å": 0.01, "positions_Å": "Sc30 0.02 -0.01 16.37; F90 0.09 -0.13 14.22; F92 -1.93 0.63 16.08; F93 -0.62 -1.97 16.28; F106 1.97 -0.67 16.30; F110 0.68 1.93 16.11; F115 -0.08 0.12 18.19"}, {"state": "the surface with 2 NMe₂ on its Sc atom and 2 F fewer", "formula": "Sc₃₀C₄H₁₂N₂F₈₈", "other_starts_relaxed_by_dft_lie_higher_by_eV": [0.07, 0.21, 0.4], "bonded_neighbours_Å": {"Sc30": "F93 2.05, F109 2.06, F92 2.06, F90 2.08, N119 2.22, N128 2.37"}, "bonds_that_tie_it_to_the_surface_Å": {"Sc30": [2.05, 2.06, 2.06, 2.08]}, "ligands'_bonds_to_metal_atoms_Å": ["NMe₂: N119–Sc23 2.33, N119–Sc30 2.22", "NMe₂: N128–Sc27 2.22, N128–Sc30 2.37"], "rise_from_its_starting_place_Å": -0.25, "bader_charges_e": {"Sc30": 2.19, "N119": -1.26, "N128": -1.25, "sum over the ligands": -1.19}, "gap_eV": {"r²SCAN+rVV10": 3.31, "HSE06-D3(BJ)": 4.64}, "dipole_e_Å": 0.8}, {"state": "the surface with 3 NMe₂ on its Sc atom and 3 F fewer", "formula": "Sc₃₀C₆H₁₈N₃F₈₇", "other_starts_relaxed_by_dft_lie_higher_by_eV": [0.08, 0.22, 0.25, 0.53, 0.55, 0.55, 0.91], "bonded_neighbours_Å": {"Sc30": "F92 2.04, F93 2.18, F98 2.21, N118 2.15, N136 2.19, N127 2.20"}, "bonds_that_tie_it_to_the_surface_Å": {"Sc30": [2.04, 2.18, 2.21]}, "ligands'_bonds_to_metal_atoms_Å": ["NMe₂: N118–Sc23 2.25, N118–Sc30 2.15", "NMe₂: N127–Sc21 2.18, N127–Sc30 2.20", "NMe₂: N136–Sc24 2.25, N136–Sc30 2.19"], "rise_from_its_starting_place_Å": 1.01, "bader_charges_e": {"Sc30": 2.07, "N118": -1.28, "N127": -1.28, "N136": -1.26, "sum over the ligands": -1.69}, "gap_eV": {"r²SCAN+rVV10": 3.59, "HSE06-D3(BJ)": 4.88}, "band_edges_from_the_vacuum_eV": {"r²SCAN+rVV10": {"highest_filled": -6.19, "lowest_empty": -2.6}, "HSE06-D3(BJ)": {"highest_filled": -6.88, "lowest_empty": -2.0}}, "dipole_e_Å": 1.51, "positions_Å": "Sc21 -1.21 -3.63 15.87; Sc23 -3.76 1.46 16.00; Sc24 -5.28 -2.48 16.09; Sc30 -2.79 -1.06 17.38; F92 -2.25 0.08 15.78; F93 -3.08 -2.69 15.96; F98 -4.61 -0.51 16.26; N118 -3.14 0.93 18.10; C119 -4.13 1.52 19.00; C120 -1.80 1.42 18.46; H121 -5.15 1.29 18.69; H122 -4.03 2.61 19.02; H123 -4.01 1.17 20.04; H124 -1.50 1.09 19.46; H125 -1.76 2.51 18.44; H126 -1.05 1.08 17.74; N127 -0.87 -2.15 17.43; C128 0.30 -1.28 17.17; C129 -0.61 -2.97 18.63; H130 0.15 -0.70 16.26; H131 1.20 -1.90 17.05; H132 0.48 -0.60 18.00; H133 0.38 -3.44 18.58; H134 -1.36 -3.75 18.75; H135 -0.62 -2.36 19.55; N136 -4.38 -2.35 18.15; C137 -4.05 -3.67 18.68; C138 -5.24 -1.67 19.13; H139 -3.46 -4.26 17.97; H140 -3.49 -3.61 19.62; H141 -4.96 -4.25 18.89; H142 -5.62 -0.73 18.73; H143 -6.11 -2.28 19.39; H144 -4.70 -1.45 20.06"}, {"state": "HNMe₂", "formula": "C₂H₇N", "bonded_neighbours_Å": {"H1": "N2 1.01"}, "bader_charges_e": {"H1": 0.34, "N2": -1.03}}, {"state": "HF", "formula": "HF", "bonded_neighbours_Å": {"H1": "F2 0.92"}, "bader_charges_e": {"H1": 0.72, "F2": -0.72}}, {"state": "the surface without its Sc atom and 3 F", "formula": "Sc₂₉F₈₇", "other_starts_relaxed_by_dft_lie_higher_by_eV": [0.13, 0.51, 0.78], "bonded_neighbours_Å": {"F88": "Sc20 1.85", "F90": "Sc23 2.02, Sc24 2.17", "F111": "Sc27 1.95, Sc17 2.05", "Sc27": "F111 1.95, F102 2.03, F103 2.04, F97 2.08, F108 2.09, F96 2.12", "Sc21": "F63 1.96, F104 2.03, F92 2.07, F105 2.10, F107 2.10, F91 2.10", "Sc28": "F110 1.83, F106 2.11, F83 2.11, F103 2.11, F99 2.13, F104 2.16", "Sc24": "F72 1.96, F108 2.04, F98 2.06, F91 2.09, F97 2.09, F90 2.17", "Sc17": "F51 1.96, F81 2.00, F82 2.02, F80 2.03, F73 2.05, F111 2.05"}, "gap_eV": {"r²SCAN+rVV10": 5.52, "HSE06-D3(BJ)": 7.12}, "dipole_e_Å": 1.14, "positions_Å": "Sc17 3.83 -1.26 11.92; Sc21 11.31 -4.97 15.66; Sc24 7.96 -2.74 15.91; Sc27 4.99 -1.30 15.62; Sc28 2.59 -4.58 16.35; F88 0.06 -0.02 14.17; F90 8.70 -0.74 16.27; F111 3.99 -1.08 13.96"}, {"state": "Sc(NMe₂)₃", "formula": "ScC₆H₁₈N₃", "other_starts_relaxed_by_dft_lie_higher_by_eV": [0.0], "bonded_neighbours_Å": {"Sc1": "N2 2.01, N11 2.01, N20 2.01"}, "bader_charges_e": {"Sc1": 1.92, "N2": -1.27, "N11": -1.27, "N20": -1.27}, "homo_lumo_gap_eV": {"r²SCAN+rVV10": 2.98, "HSE06-D3(BJ)": 3.78}, "positions_Å": "Sc1 9.72 9.76 9.18; N2 9.67 10.33 11.10; C3 8.82 9.97 12.21; C4 10.69 11.27 11.51; H5 8.07 9.23 11.90; H6 8.28 10.84 12.62; H7 9.39 9.53 13.04; H8 11.32 11.56 10.67; H9 10.26 12.19 11.93; H10 11.36 10.85 12.29; N11 8.18 8.73 8.41; C12 6.91 8.90 9.08; C13 8.06 7.81 7.30; H14 6.99 9.62 9.90; H15 6.53 7.96 9.51; H16 6.13 9.28 8.40; H17 7.35 8.16 6.54; H18 7.70 6.82 7.64; H19 9.03 7.65 6.82; N20 11.45 9.86 8.16; C21 11.36 9.67 6.73; C22 12.82 10.08 8.58; H23 10.32 9.53 6.42; H24 11.92 8.78 6.39; H25 11.76 10.53 6.17; H26 12.88 10.19 9.66; H27 13.25 10.98 8.12; H28 13.46 9.23 8.29"}, {"state": "ScF₃", "formula": "ScF₃", "bonded_neighbours_Å": {"Sc1": "F3 1.84, F4 1.84, F2 1.84"}, "bader_charges_e": {"Sc1": 2.16, "F4": -0.72}}, {"state": "Ga(NMe₂)₃", "formula": "GaC₆H₁₈N₃", "bonded_neighbours_Å": {"Ga1": "N11 1.81, N20 1.81, N2 1.81"}, "bader_charges_e": {"Ga1": 1.65, "N20": -1.27}}, {"state": "GaF(NMe₂)₂", "formula": "GaC₄H₁₂N₂F", "bonded_neighbours_Å": {"Ga1": "F2 1.76, N3 1.79, N12 1.79"}, "bader_charges_e": {"Ga1": 1.75, "F2": -0.75, "N12": -1.28}}]}, "notes_on_the_results": {"doubts": ["In the surface without its Sc atom and 3 F, 3 atoms that lay over 6 Å from the site have moved by over 0.9 Å, so its energy includes a wider rearrangement, and may depend on the cell.", "Against the bulk crystal the vacancy costs 0.81 eV in r²SCAN+rVV10 but 1.38 in HSE06-D3(BJ), so its form may be peculiar to the former."]}, "run_times": ["r²SCAN+rVV10 relaxation in our DFT code, with the learned potential PET-MAD choosing the steps, 23 runs (116 to 144 atoms): 50 to 413 s each on 16 vCPUs (AMD EPYC, AMD EPYC 9755, Intel Xeon).", "r²SCAN+rVV10 single point in our DFT code, with a search for lower electronic states, 23 runs (116 to 144 atoms): 88 to 567 s each on 16 vCPUs (AMD EPYC, AMD EPYC 9755, Intel Xeon, Intel Xeon 6975P-C).", "search for low forms with the learned potential PET-MAD and D3(BJ), 9 runs (116 to 144 atoms): 1,364 to 8,216 s each on 16 vCPUs (AMD EPYC, Intel Xeon).", "search for low forms with the learned potential PET-MAD and D3(BJ) (120 atoms): 2,358 s on 32 vCPUs (AMD EPYC).", "rev-vdW-DF2 single point in our DFT code, with a search for lower electronic states, 5 runs (116 to 144 atoms): 53 to 175 s each on 16 vCPUs (AMD EPYC, AMD EPYC 9755, Intel Xeon).", "RPBE single point in our DFT code, with a search for lower electronic states, 5 runs (116 to 144 atoms): 38 to 130 s each on 16 vCPUs (AMD EPYC, AMD EPYC 9755, Intel Xeon).", "HSE06-D3(BJ) single point in our DFT code, with a search for lower electronic states, 3 runs (120 to 144 atoms): 22 to 24 s each on one H100.", "ωB97M-V single point in our DFT code, with a search for lower electronic states, 2 runs (116 to 120 atoms): 48 to 54 s each on one H200.", "ωB97M-V single point in our DFT code, with a search for lower electronic states, 2 runs (136 to 144 atoms): 60 to 65 s each on one H100.", "search for a molecule's low forms with the learned potential OrbMol-v2, 6 runs (2 to 28 atoms): 13 to 105 s each on 8 vCPUs (AMD EPYC, Intel Xeon).", "r²SCAN+rVV10 relaxation of a molecule in our DFT code, with the learned potential OrbMol-v2 choosing the steps, 7 runs (2 to 28 atoms): 12 to 284 s each on 16 vCPUs (AMD EPYC, Intel Xeon).", "r²SCAN+rVV10 single point of a molecule in our DFT code, with a search for lower electronic states, 3 runs (2 to 10 atoms): 32 to 39 s each on 8 vCPUs (AMD EPYC).", "rev-vdW-DF2 single point of a molecule in our DFT code, with a search for lower electronic states, 3 runs (2 to 10 atoms): 18 to 26 s each on 8 vCPUs (AMD EPYC).", "RPBE single point of a molecule in our DFT code, with a search for lower electronic states, 3 runs (2 to 10 atoms): 9 to 13 s each on 8 vCPUs (AMD EPYC).", "HSE06-D3(BJ) single point of a molecule in our DFT code, with a search for lower electronic states, 3 runs (2 to 10 atoms): 19 to 29 s each on 8 vCPUs (AMD EPYC).", "ωB97M-V single point of a molecule in our DFT code, with a search for lower electronic states, 3 runs (2 to 10 atoms): 60 to 83 s each on 8 vCPUs (AMD EPYC).", "HSE06-D3(BJ) single point in our DFT code, with a search for lower electronic states (116 atoms): 19 s on one H200.", "r²SCAN+rVV10 single point of a molecule in our DFT code, with a search for lower electronic states, 4 runs (20 to 28 atoms): 36 to 201 s each on 16 vCPUs (AMD EPYC, Intel Xeon).", "rev-vdW-DF2 single point of a molecule in our DFT code, with a search for lower electronic states, 3 runs (20 to 28 atoms): 24 to 67 s each on 16 vCPUs (AMD EPYC, Intel Xeon).", "RPBE single point of a molecule in our DFT code, with a search for lower electronic states, 3 runs (20 to 28 atoms): 15 to 56 s each on 16 vCPUs (AMD EPYC, Intel Xeon).", "HSE06-D3(BJ) single point of a molecule in our DFT code, with a search for lower electronic states (28 atoms): 12 s on one H100.", "ωB97M-V single point of a molecule in our DFT code, with a search for lower electronic states (28 atoms): 30 s on one H100.", "HSE06-D3(BJ) single point in our DFT code, with a search for lower electronic states (116 atoms): 559 s on 16 vCPUs (Intel Xeon).", "ωB97M-V single point in our DFT code, with a search for lower electronic states (116 atoms): 2,511 s on 16 vCPUs (Intel Xeon).", "HSE06-D3(BJ) single point of a molecule in our DFT code, with a search for lower electronic states, 2 runs (20 to 28 atoms): 13 to 15 s each on one H200.", "ωB97M-V single point of a molecule in our DFT code, with a search for lower electronic states, 2 runs (20 to 28 atoms): 17 to 29 s each on one H200.", "r²SCAN+rVV10 single point of the bulk crystal in our DFT code, with a search for lower electronic states (4 atoms): 5 s on 16 vCPUs (AMD EPYC).", "rev-vdW-DF2 single point of the bulk crystal in our DFT code, with a search for lower electronic states (4 atoms): 4 s on 16 vCPUs (AMD EPYC).", "RPBE single point of the bulk crystal in our DFT code, with a search for lower electronic states (4 atoms): 5 s on 16 vCPUs (AMD EPYC).", "HSE06-D3(BJ) single point of the bulk crystal in our DFT code, with a search for lower electronic states (4 atoms): 13 s on one H200.", "ωB97M-V single point of the bulk crystal in our DFT code, with a search for lower electronic states (4 atoms): 16 s on one H200."]}